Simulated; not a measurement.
{"formula": "GdWO4Cl", "space_group": "C2/m", "property": "altermagnetism and spin splitting", "method": {"name": "r²SCAN", "program": "dft", "known_error": "Its classing of a given order agreed with a second analysis for all 137 antiferromagnets in our tests, so it is as sure as the calculated order and structure."}, "notes": ["These values belong to the calculated collinear order, which may well not be the real one, and another order would have others.", "The values leave out spin–orbit coupling.", "The remaining notes are on the crystal's structure and ground state.", "In a wide-gap oxide of Ti, V, Nb, Ta, Mo or W, the gap in r²SCAN is typically 0 to 15% below the measured edge of absorption, by our tests.", "r²SCAN can choose the wrong magnetic order, or give one to a crystal that really has none."], "caution": "The crystal's structure or ground state is in some doubt; see the notes after the results.", "structure": {"cell": {"a": 10.356, "b": 7.347, "c": 6.916, "beta": 107.36}, "sites": [["Gd", "4i", 0.2227, 0, 0.1154], ["W", "4i", 0.3632, 0, 0.7338], ["O", "4i", 0.2968, 0, 0.4686], ["O", "4i", 0.4582, 0, 0.1968], ["O", "8j", 0.1987, 0.3114, 0.155], ["Cl", "4i", 0.0106, 0, 0.764]], "relaxed_in": "r²SCAN", "starting_structure": "a calculated one from the Materials Project"}, "values": {"is_altermagnet": false, "largest_spin_moment_within_a_sphere_μB": 6.88}, "ground_state": {"method": "r²SCAN", "program": "dft", "energy_above_hull_meV_per_atom": 0, "magnetic_order": "antiferromagnetic", "kind_of_order_is_decided_in_this_method": false}, "notes_on_the_results": {"notes": ["In the calculated order, spins are opposed in all of the Gd–Gd pairs at 4.11 Å and in all at 4.41 Å. The real crystal's pattern can be another.", "It isn't an altermagnet, since an inversion takes one spin's atoms to the other's, which makes the two spins' bands the same at every k-point. None of the orders that were searched is one.", "The remaining notes are on the crystal's structure and ground state.", "The magnetic order is undecided, since the lowest states are too close to rank with confidence.", "The gap depends on the order: in r²SCAN and on the same k-points, another state, with a net moment of 7.0 μB per formula unit, has a gap that is 0.07 eV narrower."]}}